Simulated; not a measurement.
{"formula": "TiFeNiGa", "space_group": "F-43m", "property": "Bader charges", "method": {"name": "r²SCAN, with Bader's analysis of the density", "program": "our DFT code", "known_error": "In our tests on over 100 crystals, our DFT code's and VASP's mean charges of an element differed by 0.01 e in the median, and by about 0.3 e at most, in perchlorates, where our DFT code's match a calculation with all the electrons."}, "notes": ["A Bader charge is not an oxidation state: in a salt it's usually smaller, and in an alloy it also counts how the atoms share the space.", "Our own script averages the atoms' charges, and gives any maximum of the density on a bond between two like atoms of a non-metal or metalloid to those atoms.", "Electrons between the atoms, as in an electride, count as an atom's unless the density has a maximum there.", "The remaining notes are on the crystal's structure and ground state.", "r²SCAN puts the magnetic metals Cr, Fe and Co too low in energy beside many of their compounds, so one that has been made can seem unstable, most of all where that element is among its competing phases.", "r²SCAN can give a metal moments that are too large, or that the real one lacks, and can choose the wrong order."], "structure": {"cell": {"a": 5.849}, "sites": [["Ti", "4a", 0, 0, 0], ["Fe", "4c", 0.25, 0.25, 0.25], ["Ni", "4d", 0.75, 0.75, 0.75], ["Ga", "4b", 0.5, 0.5, 0.5]], "relaxed_in": "r²SCAN", "starting_structure": "a calculated one from the Open Quantum Materials Database"}, "values": {"mean_charges_e": {"Ti": 1.33, "Fe": -0.46, "Ni": -0.75, "Ga": -0.12}, "mean_basin_volumes_Å3": {"Ti": 9.4, "Fe": 13.4, "Ni": 13.8, "Ga": 13.4}}, "ground_state": {"method": "r²SCAN", "program": "our DFT code", "energy_above_hull_meV_per_atom": 30, "magnetic_order": "antiferromagnetic"}, "run_times": {"this_property": ["Our DFT code, r²SCAN single point with Bader charges (8 atoms, 864 k-points, spin-polarised): 3.1 min on 4 vCPUs (Intel Xeon)."]}}